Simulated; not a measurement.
{"formula": "Cs2TlPu3O12", "space_group": "C2/m", "property": "electric field gradients and quadrupole couplings", "method": {"name": "r²SCAN+U (U = 1 eV on Pu)", "program": "dft", "known_error": "In our tests on 74 crystals, none a known magnet or with a U, 83 quadrupole couplings lay typically 10% from the measured ones, but small ones can be far off, and in four salts with nearly degenerate d orbitals Fe's Mössbauer splittings were mostly 1.6 to 3 times too large."}, "notes": ["The gradients are for atoms at rest. Vzz is the tensor's principal value of largest size. A coupling is the size of eQVzz/h, for the isotope's tabulated quadrupole moment Q (Stone, IAEA, INDC(NDS)-0833, 2021). A site's number counts its element's sites in the structure's order.", "Spin–orbit coupling is left out, which can move the gradients at and beside Tl and Pu. In our tests it moved some heavy elements' by next to nothing, and Bi's in Bi₂Se₃ by over half.", "We haven't compared a gradient at Tl with measurement, so the known error doesn't cover it.", "The gradients are those of the magnetic state, whose order, uneven filling of the orbitals or slight distortion can give a site a gradient or an asymmetry that the structure's symmetry forbids. Where it makes a site's atoms differ, the largest is given. An NQR line leaves out the hyperfine field of that order, which would split it.", "The remaining notes are on the crystal's structure and ground state.", "r²SCAN+U can choose the wrong magnetic order, or give one to a crystal that really has none.", "With a U, an order of the f orbitals can distort a crystal far more than it really does."], "caution": "Some of these results are doubtful; see the notes after them.", "structure": {"cell": {"a": 12.531, "b": 7.957, "c": 7.736, "beta": 122.46}, "sites": [["Cs", "4i", 0.367, 0, 0.6133], ["Tl", "2a", 0, 0, 0], ["Pu", "2c", 0, 0, 0.5], ["Pu", "4e", 0.25, 0.25, 0], ["O", "4i", 0.0724, 0, 0.3003], ["O", "4i", 0.2313, 0, 0.0889], ["O", "8j", 0.1111, 0.311, 0.9957], ["O", "8j", 0.1231, 0.1713, 0.6577]], "relaxed_in": "r²SCAN+U (U = 1 eV on Pu)", "starting_structure": "a calculated one from the Alexandria database"}, "values": {"sites": {"Cs": {"Vzz_1e21_V_per_m2": -7.58, "asymmetry": 0.0, "isotope": "133Cs", "quadrupole_coupling_size_MHz": 0.629, "highest_NQR_line_MHz": 0.135}, "Tl": {"Vzz_1e21_V_per_m2": -69.3, "asymmetry": 0.35}, "Pu1": {"Vzz_1e21_V_per_m2": null}, "Pu2": {"Vzz_1e21_V_per_m2": null}, "O1": {"Vzz_1e21_V_per_m2": 14.1, "asymmetry": 0.24, "Vzz_axis": "towards a neighbouring Tl", "isotope": "17O", "quadrupole_coupling_size_MHz": 8.7, "highest_NQR_line_MHz": 2.58}, "O2": {"Vzz_1e21_V_per_m2": -2.41, "asymmetry": 0.45, "Vzz_axis": "at 71° to its shortest bond (to Pu)", "isotope": "17O", "quadrupole_coupling_size_MHz": 1.49, "highest_NQR_line_MHz": 0.431}, "O3": {"Vzz_1e21_V_per_m2": 4.08, "asymmetry": 0.3, "Vzz_axis": "towards a neighbouring Pu", "isotope": "17O", "quadrupole_coupling_size_MHz": 2.53, "highest_NQR_line_MHz": 0.745}, "O4": {"Vzz_1e21_V_per_m2": 6.1, "asymmetry": 0.35, "Vzz_axis": "towards a neighbouring Pu", "isotope": "17O", "quadrupole_coupling_size_MHz": 3.78, "highest_NQR_line_MHz": 1.11}}}, "ground_state": {"method": "r²SCAN+U", "program": "dft", "energy_above_hull_meV_per_atom": 44, "magnetic_order": "ferromagnetic", "kind_of_order_is_decided_in_this_method": false}, "notes_on_the_results": {"notes": ["In 10²¹ V/m², Vzz comes out as −46.7 (asymmetry 0.62) at Pu1 and +118 (asymmetry 0.46) at Pu2. That isn't given as a value, since the f shell may be partly filled, and this calculation can't be relied on for which of its orbitals are filled.", "By Löwdin's projections, O1's p orbital along the axis of Vzz holds 1.39 electrons, and the two across it 1.71 each on average; O3's p orbital along the axis of Vzz holds 1.42 electrons, and the two across it 1.54 each on average; O4's p orbital along the axis of Vzz holds 1.43 electrons, and the two across it 1.60 each on average. These counts move charge from anions to cations, so they compare only between sites with like neighbours, and to about 0.03 electron. In our tests such counts followed large changes of a gradient, but not always those of about 10%.", "The remaining notes are on the crystal's structure and ground state.", "The crystal's relaxation moved far from the starting structure.", "The crystal's relaxation began in space group R-3m with 18 atoms in the primitive cell, and didn't keep that symmetry.", "The ground state's moments on plutonium are the spins alone, without the orbital moments that spin–orbit coupling brings. The real moments on plutonium, and their order, may be quite different, or they may vanish.", "The magnetic order is undecided, since the lowest states are too close to rank with confidence.", "The gap depends on the order: in r²SCAN+U and on the same k-points, another state, with opposed spins and no net moment, has a gap that is 0.19 eV wider.", "The electrons with a U may settle in several states, and this is the lowest that a search found in this cell."]}, "run_times": {"this_property": ["r²SCAN+U single point with electric field gradients (18 atoms, 144 k-points, spin-polarised): 40 s on 16 vCPUs (Intel Xeon).", "r²SCAN+U single point (18 atoms, 144 k-points, spin-polarised): 59 s on 16 vCPUs (Intel Xeon).", "Together these used 26 vCPU-minutes."]}}